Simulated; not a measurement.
{"material": "Si₀.₂₅Ge₀.₇₅/Si₀.₄₆₈₇₅Ge₀.₅₃₁₂₅ on Si₀.₂₅Ge₀.₇₅(001)", "family": "junctions of silicon, germanium and tin", "design": {"substrate": "Si0.25Ge0.75", "face": "001", "first": "Si0.25Ge0.75", "second": "Si0.46875Ge0.53125"}, "junction": "Si₀.₂₅Ge₀.₇₅/Si₀.₄₆₈₇₅Ge₀.₅₃₁₂₅ on Si₀.₂₅Ge₀.₇₅(001)", "substrate": "Si0.25Ge0.75", "face": "001", "method": "VASP. Each layer is strained to the substrate's lattice and relaxed in r²SCAN+rVV10. Its band edges are HSE06's, plus the shift that spin–orbit coupling gives the valence edge in r²SCAN. A superlattice of the two, relaxed in r²SCAN, lines them up. An alloy's conduction edge is the centre of its lowest unfolded valley. Its valence edge comes from the centre of its cell's three top levels, split again by the standard three-band formula, with its parents' calculated splitting under this strain and the cell's own strength of spin–orbit coupling.", "check_against_measurements": {"summary": "Against 19 measured junctions on (001), the barrier for holes missed by 0.10 eV on average, which passed narrowly. Most were measured by only one laboratory each, 17 have pure silicon as one side, and only three differ in tin, by up to 10%. The four barriers for electrons all join silicon to alloys with at most 35% germanium, so those in germanium-rich or tin alloys are unchecked, as are junctions of germanium with its tin alloys, the (110) face and the gaps.", "properties": {"barrier for holes": {"bar": "met", "least_change_taken_as_resolved": "0.2 eV"}, "barrier for electrons": {"bar": "missed, with only four measured junctions against the six needed, though those were 0.05 eV off on average", "least_change_taken_as_resolved": "0.2 eV"}}}, "limits": "The atoms are at rest and the interfaces abrupt. Each layer is taken as coherent and uniform, whether or not it could be grown so. This method's gaps are mostly too small, by up to about 0.3 eV in cubic III–V compounds, 0.5 in cubic II–VI ones and 0.9 in ZnO, so it can close a narrow gap that is really open. Against the centre of the top levels in cells of 256 atoms, in r²SCAN without spin–orbit coupling, an alloy's valence edge was mostly within 0.04 eV, but up to 0.12 too low in alloys of very unlike anions, whose highest, partly localised level lay up to 0.18 above it. The small cell also mixes the valleys, so the conduction edge can lie 0.3 eV above the cell's lowest level, and is then uncertain by about 0.1.", "definition": "A barrier is the step in energy that a carrier meets in passing from the first layer into the second, as the mean of the superlattice's two interfaces. For electrons it is the second layer's conduction edge less the first's, and for holes the first layer's valence edge less the second's.", "barriers_eV": {"HSE06": {"electrons": -0.228, "holes": 0.096}, "HSE06 with spin–orbit coupling": {"electrons": -0.228, "holes": 0.14}}, "alignment_as_calculated": "of type II, with electrons in the second layer and holes in the first, whose edges lie 0.70 eV apart, though its smaller barrier is near enough to zero for the method's error to change the type", "first_layer": {"material": "Si0.25Ge0.75", "cell": "one special quasirandom structure of 32 atoms", "unstrained_a_by_Vegards_law_A": 5.596, "mean_strain_in_plane_percent": 0.0, "strain_along_growth_axis_percent": -0.19, "mean_tensile_stress_in_plane_GPa": 0.2, "mean_bond_lengths_A": {"Ge–Ge": 2.441, "Si–Ge": 2.403, "Si–Si": 2.367}, "band_gap_eV": {"HSE06": 1.003, "HSE06 with spin–orbit coupling": 0.925}, "HSE06_valleys_above_conduction_edge_eV": {"Δ": [0.05, 0.04, 0.0], "X": [0.18, 0.15, 0.09], "L": [0.11, 0.12, 0.1, 0.13], "Γ": [0.69]}, "splitting_of_top_two_valence_bands_from_its_parents_under_this_strain_eV": 0.0, "small_cells_own_highest_level_above_the_valence_edge_eV": 0.003, "structure_before_relaxing": {"cell_A": [[7.914, 0.0, 0.0], [0.0, 7.914, 0.0], [0.0, 0.0, 11.192]], "symbols": ["Ge", "Ge", "Ge", "Ge", "Si", "Ge", "Ge", "Ge", "Ge", "Ge", "Ge", "Ge", "Si", "Si", "Ge", "Ge", "Ge", "Ge", "Ge", "Si", "Ge", "Ge", "Ge", "Ge", "Ge", "Ge", "Si", "Ge", "Si", "Ge", "Si", "Si"], "positions_A": [[0.0, 0.0, 0.7], [1.978, 0.0, 2.098], [1.978, 1.978, 3.498], [0.0, 1.978, 4.896], [0.0, 0.0, 6.296], [1.978, 0.0, 7.694], [1.978, 1.978, 9.094], [0.0, 1.978, 10.492], [0.0, 3.957, 0.7], [1.978, 3.957, 2.098], [1.978, 5.935, 3.498], [0.0, 5.935, 4.896], [0.0, 3.957, 6.296], [1.978, 3.957, 7.694], [1.978, 5.935, 9.094], [0.0, 5.935, 10.492], [3.957, 0.0, 0.7], [5.935, 0.0, 2.098], [5.935, 1.978, 3.498], [3.957, 1.978, 4.896], [3.957, 0.0, 6.296], [5.935, 0.0, 7.694], [5.935, 1.978, 9.094], [3.957, 1.978, 10.492], [3.957, 3.957, 0.7], [5.935, 3.957, 2.098], [5.935, 5.935, 3.498], [3.957, 5.935, 4.896], [3.957, 3.957, 6.296], [5.935, 3.957, 7.694], [5.935, 5.935, 9.094], [3.957, 5.935, 10.492]]}, "structure_after_relaxing": {"cell_A": [[7.914, 0.0, 0.0], [0.0, 7.914, 0.0], [0.0, 0.0, 11.171]], "symbols": ["Ge", "Ge", "Ge", "Ge", "Si", "Ge", "Ge", "Ge", "Ge", "Ge", "Ge", "Ge", "Si", "Si", "Ge", "Ge", "Ge", "Ge", "Ge", "Si", "Ge", "Ge", "Ge", "Ge", "Ge", "Ge", "Si", "Ge", "Si", "Ge", "Si", "Si"], "positions_A": [[-0.004, -0.005, 0.7], [1.989, -0.004, 2.1], [2.006, 1.983, 3.525], [-0.0, 1.983, 4.945], [-0.008, -0.012, 6.29], [1.959, -0.006, 7.651], [1.974, 2.008, 9.035], [-0.0, 1.987, 10.468], [-0.008, 3.963, 0.706], [1.984, 3.962, 2.094], [1.974, 5.932, 3.51], [-0.024, 5.93, 4.917], [0.017, 3.968, 6.311], [1.984, 3.962, 7.631], [2.005, 5.904, 9.051], [-0.023, 5.928, 10.438], [3.963, -0.035, 0.668], [5.927, -0.027, 2.13], [5.909, 1.987, 3.533], [3.957, 2.009, 4.921], [3.965, 0.02, 6.262], [5.955, -0.028, 7.68], [5.94, 1.983, 9.057], [3.958, 1.982, 10.46], [3.967, 3.992, 0.674], [5.931, 3.985, 2.125], [5.938, 5.928, 3.517], [3.979, 5.905, 4.894], [3.938, 3.94, 6.284], [5.928, 3.983, 7.657], [5.91, 5.93, 9.072], [3.979, 5.932, 10.431]]}}, "second_layer": {"material": "Si0.46875Ge0.53125", "cell": "one special quasirandom structure of 32 atoms", "unstrained_a_by_Vegards_law_A": 5.548, "mean_strain_in_plane_percent": 0.87, "strain_along_growth_axis_percent": -0.9, "mean_tensile_stress_in_plane_GPa": 1.6, "mean_bond_lengths_A": {"Ge–Ge": 2.448, "Si–Ge": 2.405, "Si–Si": 2.369}, "band_gap_eV": {"HSE06": 0.871, "HSE06 with spin–orbit coupling": 0.836}, "HSE06_valleys_above_conduction_edge_eV": {"Δ": [0.2, 0.2, 0.0], "X": [0.32, 0.3, 0.14], "L": [0.43, 0.44, 0.44, 0.45], "Γ": [1.35]}, "splitting_of_top_two_valence_bands_from_its_parents_under_this_strain_eV": 0.087, "small_cells_own_highest_level_above_the_valence_edge_eV": -0.002, "structure_before_relaxing": {"cell_A": [[7.914, 0.0, 0.0], [0.0, 7.914, 0.0], [0.0, 0.0, 11.007]], "symbols": ["Ge", "Ge", "Ge", "Ge", "Si", "Si", "Si", "Ge", "Ge", "Si", "Ge", "Ge", "Si", "Ge", "Ge", "Ge", "Ge", "Si", "Si", "Si", "Si", "Ge", "Si", "Si", "Ge", "Ge", "Ge", "Si", "Si", "Si", "Ge", "Si"], "positions_A": [[0.0, 0.0, 0.688], [1.978, 0.0, 2.064], [1.978, 1.978, 3.44], [0.0, 1.978, 4.815], [0.0, 0.0, 6.191], [1.978, 0.0, 7.567], [1.978, 1.978, 8.943], [0.0, 1.978, 10.319], [0.0, 3.957, 0.688], [1.978, 3.957, 2.064], [1.978, 5.935, 3.44], [0.0, 5.935, 4.815], [0.0, 3.957, 6.191], [1.978, 3.957, 7.567], [1.978, 5.935, 8.943], [0.0, 5.935, 10.319], [3.957, 0.0, 0.688], [5.935, 0.0, 2.064], [5.935, 1.978, 3.44], [3.957, 1.978, 4.815], [3.957, 0.0, 6.191], [5.935, 0.0, 7.567], [5.935, 1.978, 8.943], [3.957, 1.978, 10.319], [3.957, 3.957, 0.688], [5.935, 3.957, 2.064], [5.935, 5.935, 3.44], [3.957, 5.935, 4.815], [3.957, 3.957, 6.191], [5.935, 3.957, 7.567], [5.935, 5.935, 8.943], [3.957, 5.935, 10.319]]}, "structure_after_relaxing": {"cell_A": [[7.914, 0.0, 0.0], [0.0, 7.914, 0.0], [0.0, 0.0, 10.996]], "symbols": ["Ge", "Ge", "Ge", "Ge", "Si", "Si", "Si", "Ge", "Ge", "Si", "Ge", "Ge", "Si", "Ge", "Ge", "Ge", "Ge", "Si", "Si", "Si", "Si", "Ge", "Si", "Si", "Ge", "Ge", "Ge", "Si", "Si", "Si", "Ge", "Si"], "positions_A": [[-0.034, 0.014, 0.711], [1.995, 0.004, 2.068], [2.009, 2.009, 3.458], [-0.027, 1.978, 4.831], [0.024, 0.012, 6.218], [1.994, 0.031, 7.533], [2.009, 1.951, 8.911], [0.0, 1.979, 10.253], [0.026, 3.944, 0.711], [1.995, 3.952, 2.067], [2.009, 5.904, 3.46], [-0.001, 5.935, 4.868], [-0.032, 3.944, 6.218], [1.994, 3.926, 7.532], [2.01, 5.966, 8.912], [-0.004, 5.936, 10.306], [3.992, 0.012, 0.652], [5.918, 0.03, 2.088], [5.904, 1.95, 3.458], [3.982, 1.978, 4.83], [3.933, 0.011, 6.164], [5.921, 0.026, 7.539], [5.905, 2.006, 8.912], [3.957, 1.979, 10.255], [3.929, 3.946, 0.652], [5.918, 3.927, 2.089], [5.905, 5.966, 3.459], [3.958, 5.935, 4.862], [3.99, 3.945, 6.164], [5.921, 3.93, 7.539], [5.904, 5.905, 8.913], [3.961, 5.936, 10.303]]}}, "superlattice_before_relaxing": {"cell_A": [[7.914, 0.0, 0.0], [0.0, 7.914, 0.0], [0.0, 0.0, 33.251]], "symbols": ["Ge", "Ge", "Ge", "Ge", "Si", "Ge", "Ge", "Ge", "Ge", "Ge", "Ge", "Ge", "Si", "Si", "Ge", "Ge", "Ge", "Ge", "Ge", "Si", "Ge", "Ge", "Ge", "Ge", "Ge", "Ge", "Si", "Ge", "Si", "Ge", "Si", "Si", "Ge", "Ge", "Ge", "Ge", "Ge", "Ge", "Ge", "Ge", "Ge", "Ge", "Ge", "Si", "Ge", "Ge", "Si", "Ge", "Ge", "Ge", "Ge", "Ge", "Si", "Si", "Si", "Ge", "Ge", "Si", "Ge", "Ge", "Si", "Ge", "Ge", "Ge", "Ge", "Si", "Si", "Si", "Si", "Ge", "Si", "Si", "Ge", "Ge", "Ge", "Si", "Si", "Si", "Ge", "Si", "Ge", "Ge", "Ge", "Ge", "Ge", "Si", "Ge", "Ge", "Ge", "Si", "Si", "Si", "Ge", "Ge", "Ge", "Si"], "positions_A": [[7.91, 7.909, 0.7], [1.989, 7.91, 2.1], [2.006, 1.983, 3.525], [7.913, 1.983, 4.945], [7.906, 7.902, 6.29], [1.959, 7.908, 7.651], [1.974, 2.008, 9.035], [7.914, 1.987, 10.468], [7.906, 3.963, 0.706], [1.984, 3.962, 2.094], [1.974, 5.932, 3.51], [7.89, 5.93, 4.917], [0.017, 3.968, 6.311], [1.984, 3.962, 7.631], [2.005, 5.904, 9.051], [7.891, 5.928, 10.438], [3.963, 7.879, 0.668], [5.927, 7.887, 2.13], [5.909, 1.987, 3.533], [3.957, 2.009, 4.921], [3.965, 0.02, 6.262], [5.955, 7.886, 7.68], [5.94, 1.983, 9.057], [3.958, 1.982, 10.46], [3.967, 3.992, 0.674], [5.931, 3.985, 2.125], [5.938, 5.928, 3.517], [3.979, 5.905, 4.894], [3.938, 3.94, 6.284], [5.928, 3.983, 7.657], [5.91, 5.93, 9.072], [3.979, 5.932, 10.431], [7.91, 7.909, 11.871], [1.989, 7.91, 13.271], [2.006, 1.983, 14.697], [7.913, 1.983, 16.116], [7.906, 3.963, 11.877], [1.984, 3.962, 13.265], [1.974, 5.932, 14.682], [7.89, 5.93, 16.088], [3.963, 7.879, 11.839], [5.927, 7.887, 13.302], [5.909, 1.987, 14.704], [3.957, 2.009, 16.092], [3.967, 3.992, 11.845], [5.931, 3.985, 13.297], [5.938, 5.928, 14.688], [3.979, 5.905, 16.066], [7.879, 0.014, 17.468], [1.995, 0.004, 18.824], [2.009, 2.009, 20.215], [7.886, 1.978, 21.588], [0.024, 0.012, 22.974], [1.994, 0.031, 24.29], [2.009, 1.951, 25.668], [0.0, 1.979, 27.01], [0.026, 3.944, 17.468], [1.995, 3.952, 18.824], [2.009, 5.904, 20.217], [7.913, 5.935, 21.625], [7.882, 3.944, 22.975], [1.994, 3.926, 24.289], [2.01, 5.966, 25.669], [7.91, 5.936, 27.063], [3.992, 0.012, 17.409], [5.918, 0.03, 18.845], [5.904, 1.95, 20.214], [3.982, 1.978, 21.587], [3.933, 0.011, 22.92], [5.921, 0.026, 24.296], [5.905, 2.006, 25.668], [3.957, 1.979, 27.012], [3.929, 3.946, 17.409], [5.918, 3.927, 18.846], [5.905, 5.966, 20.216], [3.958, 5.935, 21.619], [3.99, 3.945, 22.92], [5.921, 3.93, 24.296], [5.904, 5.905, 25.67], [3.961, 5.936, 27.06], [7.879, 0.014, 28.464], [1.995, 0.004, 29.82], [2.009, 2.009, 31.211], [7.886, 1.978, 32.584], [0.026, 3.944, 28.464], [1.995, 3.952, 29.82], [2.009, 5.904, 31.213], [7.913, 5.935, 32.621], [3.992, 0.012, 28.405], [5.918, 0.03, 29.841], [5.904, 1.95, 31.21], [3.982, 1.978, 32.582], [3.929, 3.946, 28.405], [5.918, 3.927, 29.841], [5.905, 5.966, 31.212], [3.958, 5.935, 32.615]]}, "superlattice_after_relaxing": {"cell_A": [[7.914, 0.0, 0.0], [0.0, 7.914, 0.0], [0.0, 0.0, 33.251]], "symbols": ["Ge", "Ge", "Ge", "Ge", "Si", "Ge", "Ge", "Ge", "Ge", "Ge", "Ge", "Ge", "Si", "Si", "Ge", "Ge", "Ge", "Ge", "Ge", "Si", "Ge", "Ge", "Ge", "Ge", "Ge", "Ge", "Si", "Ge", "Si", "Ge", "Si", "Si", "Ge", "Ge", "Ge", "Ge", "Ge", "Ge", "Ge", "Ge", "Ge", "Ge", "Ge", "Si", "Ge", "Ge", "Si", "Ge", "Ge", "Ge", "Ge", "Ge", "Si", "Si", "Si", "Ge", "Ge", "Si", "Ge", "Ge", "Si", "Ge", "Ge", "Ge", "Ge", "Si", "Si", "Si", "Si", "Ge", "Si", "Si", "Ge", "Ge", "Ge", "Si", "Si", "Si", "Ge", "Si", "Ge", "Ge", "Ge", "Ge", "Ge", "Si", "Ge", "Ge", "Ge", "Si", "Si", "Si", "Ge", "Ge", "Ge", "Si"], "positions_A": [[7.907, 7.922, 0.74], [1.993, 7.93, 2.123], [2.005, 1.987, 3.555], [7.912, 1.984, 4.963], [7.907, 7.898, 6.293], [1.958, 7.907, 7.652], [1.973, 2.01, 9.03], [7.916, 1.99, 10.464], [7.897, 3.948, 0.721], [1.986, 3.942, 2.099], [1.978, 5.928, 3.502], [7.893, 5.929, 4.915], [0.017, 3.972, 6.316], [1.984, 3.963, 7.631], [2.005, 5.903, 9.047], [7.891, 5.924, 10.43], [3.965, 7.913, 0.69], [5.923, 7.892, 2.158], [5.909, 1.989, 3.556], [3.959, 2.011, 4.939], [3.964, 0.017, 6.267], [5.956, 7.884, 7.682], [5.942, 1.985, 9.054], [3.956, 1.984, 10.451], [3.976, 3.957, 0.683], [5.93, 3.98, 2.145], [5.934, 5.927, 3.528], [3.975, 5.903, 4.899], [3.938, 3.942, 6.292], [5.929, 3.986, 7.657], [5.911, 5.928, 9.069], [3.979, 5.93, 10.42], [7.91, 7.906, 11.853], [1.989, 7.903, 13.247], [2.012, 1.971, 14.669], [7.916, 1.977, 16.063], [7.908, 3.965, 11.876], [1.99, 3.969, 13.264], [1.977, 5.944, 14.682], [7.877, 5.938, 16.065], [3.963, 7.876, 11.821], [5.927, 7.886, 13.276], [5.903, 1.982, 14.678], [3.957, 1.977, 16.065], [3.965, 3.995, 11.834], [5.925, 3.986, 13.283], [5.935, 5.934, 14.665], [3.992, 5.937, 16.055], [7.88, 0.003, 17.491], [1.991, -0.004, 18.85], [2.003, 2.011, 20.227], [7.889, 1.977, 21.609], [0.025, 0.011, 22.986], [1.994, 0.03, 24.294], [2.008, 1.95, 25.663], [0.001, 1.979, 27.001], [0.015, 3.956, 17.488], [1.99, 3.959, 18.839], [2.01, 5.901, 20.24], [7.913, 5.934, 21.642], [7.883, 3.944, 22.986], [1.994, 3.927, 24.293], [2.009, 5.967, 25.667], [7.91, 5.936, 27.059], [3.992, 0.028, 17.453], [5.923, 0.031, 18.873], [5.91, 1.948, 20.242], [3.979, 1.977, 21.597], [3.931, 0.011, 22.929], [5.92, 0.026, 24.299], [5.906, 2.007, 25.664], [3.956, 1.98, 26.999], [3.941, 3.93, 17.45], [5.922, 3.926, 18.882], [5.904, 5.968, 20.241], [3.958, 5.935, 21.637], [3.99, 3.944, 22.929], [5.92, 3.929, 24.298], [5.904, 5.903, 25.668], [3.959, 5.935, 27.052], [7.878, 0.017, 28.453], [1.998, 0.009, 29.799], [2.015, 2.001, 31.207], [7.877, 1.973, 32.552], [0.03, 3.941, 28.455], [1.997, 3.947, 29.813], [2.012, 5.912, 31.186], [7.913, 5.94, 32.575], [3.993, 0.014, 28.388], [5.914, 0.032, 29.824], [5.899, 1.953, 31.19], [3.992, 1.976, 32.572], [3.926, 3.944, 28.391], [5.916, 3.925, 29.818], [5.903, 5.963, 31.183], [3.96, 5.937, 32.578]]}, "run_times": ["r²SCAN+rVV10 relaxation of a strained layer in VASP, 2 runs (32 atoms): 1,174 to 1,491 s each on 16 vCPUs (AMD EPYC).", "r²SCAN and HSE06 levels of a strained layer in VASP, 2 runs (32 atoms): 2,152 to 3,359 s each on 16 vCPUs (AMD EPYC).", "r²SCAN levels of a strained layer, without and with spin–orbit coupling, in VASP, 2 runs (32 atoms): 581 to 682 s each on 16 vCPUs (Intel Xeon).", "r²SCAN relaxation of the superlattice in VASP (96 atoms): 777 s on 60 vCPUs (Intel Xeon)."]}